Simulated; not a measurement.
{"formula": "RhBi2", "space_group": "P-1", "property": "one free layer's structure and bands, and the energy to peel it off the crystal", "method": {"name": "r²SCAN+rVV10", "program": "dft", "known_error": "In our tests its exfoliation energies lay within the wide scatter of measurements for three crystals and 35% under the one measurement for a fourth, and of gapless layers only graphene has been compared, whose work function it put 0.3 eV too low."}, "notes": ["The layer's values leave out spin–orbit coupling.", "The layer was relaxed with about 14 Å of vacuum between its images, keeping its symmetry, and wasn't tested for distortions or unstable vibrations. Its cell is converged to about 0.3% by its stress, with any steps made between relaxations in fixed cells.", "The space group and the ground state are the bulk crystal's, as are the sizes of the errors in the later notes, though their warnings about the method hold for the layer too.", "The remaining notes are on the crystal's structure and ground state.", "A real form can lie above another if it is made at high pressure or temperature. DFT can also misrank two forms, as r²SCAN puts rutile above anatase, and hcp Co above bcc."], "caution": "Some of these results are doubtful; see the notes after them.", "structure": {"free_layer": {"layer_group_in_its_standard_setting": "p-1", "cell": {"a": 7.066, "b": 7.09, "gamma": 104.88}, "columns": ["element", "x", "y", "height_Å"], "atoms": [["Rh", 0.4179, 0.7941, -0.314], ["Rh", 0.976, 0.7968, -0.307], ["Rh", 0.024, 0.2032, 0.307], ["Rh", 0.5821, 0.2059, 0.314], ["Bi", 0.7535, 0.0213, -1.638], ["Bi", 0.2728, 0.0764, -1.538], ["Bi", 0.1255, 0.5245, -1.478], ["Bi", 0.636, 0.544, -1.36], ["Bi", 0.364, 0.456, 1.36], ["Bi", 0.8745, 0.4755, 1.478], ["Bi", 0.7272, 0.9236, 1.538], ["Bi", 0.2465, 0.9787, 1.638]], "relaxed_in": "r²SCAN+rVV10"}, "bulk_crystal": {"cell": {"a": 6.799, "b": 7.055, "c": 7.086, "alpha": 104.74, "beta": 100.06, "gamma": 105.83}, "sites": [["Rh", "2i", 0.0423, 0.0385, 0.2149], ["Rh", "2i", 0.0436, 0.5959, 0.2177], ["Bi", "2i", 0.2186, 0.4349, 0.5116], ["Bi", "2i", 0.2378, 0.951, 0.5329], ["Bi", "2i", 0.2475, 0.8103, 0.9894], ["Bi", "2i", 0.2615, 0.3328, 0.0461]], "relaxed_in": "r²SCAN+rVV10", "starting_structure": "a measured one from the Crystallography Open Database"}}, "values": {"exfoliation_energy_meV_per_Å2": 34.9, "exfoliation_energy_meV_per_atom": 141, "layer_band_gap_eV": 0.0, "layer_states_at_fermi_level_per_eV_per_atom": 0.04, "layer_band_overlap_eV": 0.07, "layer_work_function_eV": 3.77, "layer_magnetic_order": "none", "layer_thickness_between_outermost_nuclei_Å": 3.28, "layer_strain_when_freed_percent": {"least": -0.1, "greatest": 0.2}, "layer_spacing_in_the_crystal_Å": 6.31, "shortest_contact_between_layers_Å": 3.58}, "ground_state": {"method": "r²SCAN+rVV10", "program": "dft", "energy_above_hull_meV_per_atom": 20, "magnetic_order": "none"}, "notes_on_the_results": {"notes": ["The layer's bands overlap only slightly, and the method makes gaps too narrow, so the real layer may have one.", "The shortest contact between the crystal's layers is Bi–Bi, which may be partly a chemical bond, unlike those in the van der Waals crystals of our tests.", "The remaining notes are on the crystal's structure and ground state.", "The crystal lies 20 meV per atom above another structure of this formula, a measured one (COD 1540264) in space group P2_1/c."]}, "run_times": {"this_property": ["r²SCAN+rVV10 single point, 13 runs (12 atoms): from 15 s (25 k-points, cell with vacuum) to 72 s (704 k-points) on 16 vCPUs (AMD EPYC), summing to 10 min.", "r²SCAN+rVV10 relaxation in a fixed cell, 5 runs (12 atoms, 64 k-points, cell with vacuum): from 23 s (4 steps) to 33 s (5 steps) on 16 vCPUs (AMD EPYC), summing to 2.2 min.", "r²SCAN+rVV10 single point with band energies, 4 runs (12 atoms, 25 k-points, cell with vacuum): from 12 s (bands at 9 k-points) to 34 s (bands at 104 k-points) on 16 vCPUs (AMD EPYC), summing to 97 s.", "Together these used 3.8 vCPU-hours."]}}